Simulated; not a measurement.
{"formula": "LaP3O9", "space_group": "C222_1", "property": "Pockels effect", "method": {"name": "r²SCAN perturbation theory for χ⁽²⁾, the Raman tensors, the Born charges and the vibrations at Γ, in a clamped cell at 0 K and at low optical frequency", "program": "The DFT code, with our own scripts for combining those by Veithen, Gonze and Ghosez's formula", "known_error": "In our tests on ten bulk crystals with gaps over 1.5 eV in r²SCAN, a main entry was typically 16% from the measured one and 0.6 to 1.3 times it, but three or four times off against films of AlN and GaN, and other entries were rougher."}, "notes": ["r is in Voigt's notation, with x, y and z along a, b and c. Symmetry gives the entries that aren't listed, and all change sign in the inverted crystal.", "Each largest value is over all polarisations of the light and directions of the field. The field's sense, which isn't given, is the one that makes r positive, and its parts' signs follow that.", "A field E changes the refractive index n by −n³rE/2.", "The remaining notes are on the crystal's structure and ground state.", "The gap in r²SCAN is typically 20 to 30% too narrow, by our tests."], "caution": "Some of these results are doubtful; see the notes after them.", "values": {"largest_r_pm_per_V": 1.23, "largest_n3r_pm_per_V": 5.47, "largest_n3r_over_the_permittivity_along_the_field_pm_per_V": 0.74, "of_the_largest_r": {"light_polarised": "at θ = 90° from z and φ = 45° from x", "field": "along c", "electrons_part_pm_per_V": 0.24, "ions_part_pm_per_V": 0.98, "clamped_permittivity_along_the_field": 7.39, "vibrations_that_give_most": [{"frequency_cm-1": 39, "part_pm_per_V": 0.65, "kinetic_energy": "48% on O, 32% on La and 20% on P"}, {"frequency_cm-1": 121, "part_pm_per_V": 0.23, "kinetic_energy": "69% on O, 19% on La and 12% on P"}]}, "r_pm_per_V": {"r63": 1.23, "r41": 0.68, "r52": 0.38}, "electrons_parts_pm_per_V": {"r63": 0.24, "r41": 0.26, "r52": 0.26}, "ions_parts_pm_per_V": {"r63": 0.98, "r41": 0.42, "r52": 0.12}, "refractive_indices_for_light_polarised": {"along a": 1.651, "along b": 1.639, "along c": 1.597}}, "measured": ["Measured on La(PO3)3 (amorphous): refractive index 1.6 (at 546.1 nm).", "Measured on La(PO3)3 (amorphous): refractive index 1.6 (at 546.06 nm, melt-quenched glass)."], "structure": {"cell": {"a": 8.678, "b": 11.314, "c": 7.424}, "sites": [["La", "4a", 0.1267, 0, 0], ["P", "4a", 0.7475, 0, 0], ["P", "8c", 0.0075, 0.3262, 0.451], ["O", "4b", 0, 0.3768, 0.25], ["O", "8c", 0.0231, 0.1976, 0.0438], ["O", "8c", 0.1384, 0.3916, 0.96], ["O", "8c", 0.15, 0.3725, 0.5356], ["O", "8c", 0.1563, 0.0194, 0.6658]], "relaxed_in": "r²SCAN", "starting_structure": "a measured one from the Crystallography Open Database"}, "ground_state": {"method": "r²SCAN", "program": "dft", "energy_above_hull_meV_per_atom": 0, "magnetic_order": "none"}, "notes_on_the_results": {"notes": ["The electrons' response keeps r²SCAN's own gap, which is about 5.6 eV on its k-mesh, though a mesh can miss the band edges. The cell is clamped, as above its acoustic resonances, so the part that a piezoelectric strain adds is left out.", "An error of 0.06 eV/Å² in the force constants could change the largest r by up to about 0.34 pm/V.", "The product n³r is largest for about the same light and field as r.", "The ratio of n³r to the clamped permittivity along the field is largest for about the same light and field as r.", "The remaining notes are on the crystal's structure and ground state.", "Learned potentials relaxed some other structures of this formula and put them higher, and DFT didn't calculate them, so one may still be lower."]}, "run_times": {"this_property": ["r²SCAN DFPT Raman tensors and χ⁽²⁾ with their ground state (26 atoms, 3×3×3 k-mesh, further k-points of its own for the field's response): 73 s on 16 vCPUs (AMD EPYC).", "r²SCAN DFPT Γ-point phonons, permittivity and Born charges with their ground state (26 atoms, 36 k-points, further k-points of its own for the field's response): 67 s on 16 vCPUs (AMD EPYC).", "Together these used 37 vCPU-minutes."]}}